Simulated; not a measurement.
{"formula": "RbLaZnS3", "space_group": "Cmcm", "property": "band gap", "method": {"name": "HSE06, without phonons or spin–orbit coupling, but for the values that name the coupling", "program": "dft", "known_error": "In our tests on 150 semiconductors to which it gave 1 to 4 eV, HSE06 missed the measured gap by 0.3 eV on average, and was up to about 1 eV too narrow in ionic ones."}, "values": {"band_gap_eV": 3.66, "gap_type": "direct", "valence_top_at": "Γ", "conduction_bottom_at": "Γ", "least_direct_gap_eV": 3.66, "band_gap_with_spin_orbit_eV": 3.64}, "structure": {"cell": {"a": 4.162, "b": 14.308, "c": 11.105}, "sites": [["Rb", "4c", 0, 0.2588, 0.25], ["La", "4a", 0, 0, 0], ["Zn", "4c", 0, 0.5401, 0.25], ["S", "4c", 0, 0.9438, 0.25], ["S", "8f", 0, 0.3746, 0.5748]], "relaxed_in": "r²SCAN+rVV10", "starting_structure": "a calculated one from the Alexandria database"}, "ground_state": {"method": "r²SCAN+rVV10", "program": "dft", "energy_above_hull_meV_per_atom": 29, "band_gap_eV": 3.04, "magnetic_order": "none"}, "notes_on_the_results": {"notes": ["The gap with spin–orbit coupling is HSE06's, less the 0.02 eV that the coupling takes from the gap in r²SCAN on this structure."]}, "run_times": {"this_property": ["HSE06 single point with band energies (12 atoms, 20 k-points, bands at 6 k-points): 13 s on 16 vCPUs (Intel Xeon).", "r²SCAN single point, 2 runs (12 atoms): 16 s (40 k-points) and 18 s (108 k-points) on 4 vCPUs (Intel Xeon).", "r²SCAN single point with band energies (12 atoms, 40 k-points, bands at 52 k-points): 9 s on 16 vCPUs (Intel Xeon).", "r²SCAN single point with band energies (12 atoms, 40 k-points, bands at 8 k-points): 10 s on 4 vCPUs (Intel Xeon).", "r²SCAN+SOC single point with band energies (12 atoms, 40 k-points, with a search for the band edges over many further k-points): 12 s on 16 vCPUs (Intel Xeon).", "Together these used 12 vCPU-minutes.", "Of these, the runs added for a study of the band edges with spin–orbit coupling (methods run: r²SCAN, r²SCAN+SOC) used 8.5 vCPU-minutes.", "A calculation may also rest on runs that weren't added for it."]}}